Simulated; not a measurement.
{"formula": "HoRu4B4", "space_group": "I4_1/acd", "property": "Mössbauer parameters", "of": {"nucleus": "99Ru"}, "method": {"name": "r²SCAN", "program": "our DFT code", "known_error": "In our tests its isomer shifts missed 11 measured ones by 0.06 mm/s on average, of a range of 1.9."}, "notes": ["The parameters are for atoms at rest. Velocities are for the γ ray of 89.4 keV. The coupling is eQVzz, for the excited level's tabulated quadrupole moment Q of +231 mb (Stone, IAEA, INDC(NDS)-0833, 2021).", "The isomer shift is against Ru metal, from the density at the nucleus by a straight line that is fitted to the measured shifts of 11 sites. Four of those are complex ions, which we calculated in salts of our own choice. We haven't compared this nucleus's calculated couplings with measured ones. Any hyperfine field from the 4f moments of Ho is left out.", "Where the asymmetry is near 1, the signs and Vzz's axis say little.", "The remaining notes are on the crystal's structure and ground state.", "Ho is calculated as trivalent, with its 4f electrons held in the core, so their moment and levels are left out. Its PAW file is pslibrary's, regenerated with an added f projector that was set by agreement with VASP."], "structure": {"origin_choice": 2, "cell": {"a": 7.432, "c": 14.968}, "sites": [["Ho", "8b", 0, 0.25, 0.125], ["Ru", "32g", 0.1152, 0.1014, 0.4366], ["B", "32g", 0.1406, 0.0827, 0.2937]], "relaxed_in": "r²SCAN", "starting_structure": "a calculated one from the Materials Project"}, "values": {"sites": {"Ru": {"isomer_shift_mm_per_s": -0.21, "quadrupole_coupling_mm_per_s": -0.44, "Vzz_1e21_V_per_m2": -5.68, "asymmetry": 0.87, "Vzz_axis": "towards a neighbouring B"}}}, "ground_state": {"method": "r²SCAN", "program": "our DFT code", "energy_above_hull_meV_per_atom": 0, "magnetic_order_without_4f_moments": "none"}, "notes_on_the_results": {"notes": ["By Löwdin's projections, Ru's d orbitals hold 7.22 electrons, and dxy + dx²−y² − (dxz + dyz)/2 − dz² is +0.10, with z along the axis of Vzz. These counts move charge from anions to cations, so they compare only between sites with like neighbours, and to about 0.03 electron. A positive imbalance makes Vzz more positive, but uneven p orbitals, which aren't counted, often outweigh it."]}, "run_times": {"this_property": ["Our DFT code, r²SCAN single point with electric field gradients, 2 runs (36 atoms): 15 s (245 k-points) and 16 s (147 k-points) on 16 vCPUs (AMD EPYC).", "Our DFT code, r²SCAN single point (36 atoms, 245 k-points): 27 s on 16 vCPUs (AMD EPYC).", "Together these used 15 vCPU-minutes."]}}